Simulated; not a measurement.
{"formula": "Sb2Te3", "space_group": "P-3m1", "property": "Seebeck coefficient against doping and temperature", "of": {"carriers": "holes"}, "method": {"name": "Boltzmann equation at a constant relaxation time, on HSE06's bands with spin–orbit coupling, as our own script fitted them to its levels and r²SCAN's", "program": "The DFT code and BoltzTraP2 26.3.1", "known_error": "In our tests on five undoped semimetals at 300 K, it had the wrong sign in two, and missed the measured coefficients by 8 to 79 μV/K, while it gave another, Fe₂VAl, a false gap of about 1 eV. In later tests with the DFT code on ScAs and WSi₂, whose bands overlap by over 1 eV, it had the right signs, and missed their small coefficients by up to 7 μV/K. In our tests on 16 doped crystals with gaps under 1 eV in r²SCAN, it missed 66 measured coefficients by 20 μV/K in the median, and nine in ten by under 70. Our checks add no k-points between the lines that a note describes, so a value can occasionally be off by several times what they show, above all where many bands cross near an edge, as in a supercell."}, "notes": ["Each mass is that of one parabolic band with as many holes and the same conductivity or Seebeck coefficient. Those are of the holes alone, and count the undoped crystal's own among them.", "The values without an axis are for grains of all orientations side by side.", "While one sign of carrier conducts, the coefficient depends on how the relaxation time changes with energy, and not on its length. The second set of values has scattering in proportion to the density of states, which in doped crystals missed measurements by more, nearly always falling short, and sometimes had the wrong sign.", "Doping only moves the Fermi level in the static crystal's bands, which is crude at 10²¹ per cm³. Phonon drag and polarons are left out, and whether the crystal can be so doped or so heated isn't calculated.", "The remaining notes are on the crystal's structure and ground state.", "Without spin–orbit coupling, a narrow gap in r²SCAN+rVV10 of a compound of Sb, Te, Hg or Tl can be too wide as well as too narrow.", "With spin–orbit coupling a gap in r²SCAN+rVV10 is usually too narrow, so it needn't be nearer the real one than the gap without."], "caution": "Some of these results are doubtful; see the notes after them.", "structure": {"cell": {"a": 4.267, "c": 10.584}, "sites": [["Sb", "2d", "1/3", "2/3", 0.1876], ["Te", "1a", 0, 0, 0], ["Te", "2d", "1/3", "2/3", 0.6514]], "relaxed_in": "r²SCAN+rVV10", "starting_structure": "a calculated one from the Open Quantum Materials Database"}, "values": {"net_doping_per_cm3": [1e+18, 1e+19, 1e+20, 1e+21], "seebeck_coefficient_microvolt_per_K": {"300 K": [220, 110, 101, 51], "600 K": [86, 245, 172, 87], "900 K": [9, 155, 232, 120]}, "seebeck_coefficient_with_scattering_by_density_of_states_microvolt_per_K": {"300 K": [133, 19, -11, -10], "600 K": [83, 78, -2, 5], "900 K": [8, 48, 30, 14]}, "seebeck_coefficient_by_axis_microvolt_per_K": {"a": {"300 K": [217, 108, 97, 50], "600 K": [51, 236, 168, 85], "900 K": [-25, 123, 226, 117]}, "c": {"300 K": [236, 118, 115, 52], "600 K": [327, 285, 188, 91], "900 K": [239, 312, 253, 128]}}, "conductivity_over_relaxation_time_1e18_per_ohm_m_s": {"300 K": [0.21, 1.4, 9.8, 56], "600 K": [0.39, 1.2, 8.6, 53], "900 K": [1.5, 1.6, 7.3, 50]}, "conductivity_over_relaxation_time_by_axis_1e18_per_ohm_m_s": {"a": {"300 K": [0.26, 1.8, 12, 63], "600 K": [0.51, 1.4, 10, 60], "900 K": [1.9, 2.0, 8.5, 57]}, "c": {"300 K": [0.098, 0.76, 6.4, 40], "600 K": [0.15, 0.68, 5.7, 39], "900 K": [0.56, 0.83, 5.0, 38]}}, "undoped_seebeck_coefficient_microvolt_per_K": {"300 K": -49, "600 K": -21, "900 K": -10}, "undoped_seebeck_coefficient_with_scattering_by_density_of_states_microvolt_per_K": {"300 K": 71, "600 K": 45, "900 K": 2}, "undoped_seebeck_coefficient_by_axis_microvolt_per_K": {"a": {"300 K": -87, "600 K": -58, "900 K": -43}, "c": {"300 K": 358, "600 K": 296, "900 K": 224}}, "undoped_conductivity_over_relaxation_time_1e18_per_ohm_m_s": {"300 K": 0.023, "600 K": 0.37, "900 K": 1.5}, "undoped_conductivity_over_relaxation_time_by_axis_1e18_per_ohm_m_s": {"a": {"300 K": 0.032, "600 K": 0.5, "900 K": 1.9}, "c": {"300 K": 0.0059, "600 K": 0.11, "900 K": 0.54}}, "undoped_carriers_of_each_sign_per_cm3": {"300 K": 5e+16, "600 K": 1.4e+18, "900 K": 7.7e+18}, "fermi_level_below_the_valence_band_top_eV": {"300 K": [0.01, 0.11, 0.25, 0.45], "600 K": [-0.04, 0.05, 0.21, 0.43], "900 K": [-0.07, -0.02, 0.15, 0.41]}, "conductivity_mass_in_electron_masses": {"300 K": [0.14, 0.2, 0.29, 0.51], "600 K": [0.22, 0.24, 0.33, 0.53], "900 K": [0.33, 0.33, 0.39, 0.56]}, "seebeck_mass_in_electron_masses": {"300 K": [0.12, 0.19, 0.78, 1.7], "600 K": [0.29, 0.37, 0.81, 1.5], "900 K": [0.66, 0.69, 0.96, 1.5]}, "highest_power_factor_over_relaxation_time_1e10_W_per_m_K2_s": {"300 K": 14, "600 K": 40, "900 K": 72}, "doping_at_that_power_factor_per_cm3": {"300 K": 1e+21, "600 K": 1e+21, "900 K": 1e+21}, "seebeck_coefficient_at_that_power_factor_microvolt_per_K": {"300 K": 51, "600 K": 87, "900 K": 120}, "with_a_coefficient_of_at_least_100_microvolt_per_K": {"highest_power_factor_over_relaxation_time_1e10_W_per_m_K2_s": {"300 K": 10, "600 K": 38}, "doping_at_that_power_factor_per_cm3": {"300 K": 1e+20, "600 K": 6e+20}, "seebeck_coefficient_at_that_power_factor_microvolt_per_K": {"300 K": 101, "600 K": 100}}, "gap_of_these_bands_eV": 0.16}, "ground_state": {"method": "r²SCAN+rVV10", "program": "dft", "energy_above_hull_meV_per_atom": 0, "magnetic_order": "none"}, "notes_on_the_results": {"notes": ["The bands are r²SCAN's, corrected by a fit to HSE06's own levels at 59 k-points. Near the edges the fit misses a point that is left out of it by about 6 meV, on average.", "The bands have a gap of 0.16 eV, against a gap of 0.03 eV in r²SCAN with spin–orbit coupling.", "Within 0.3 eV of their top, the valence bands have maxima at Γ (one valley) and at a point near k = (0, 0.12, 0.39) (6 valleys, 0.22 eV lower). Here k is in the reciprocal axes of the conventional cell. Valleys with a barrier of under 15 meV between them count as one. Where two bands cross, the interpolation can make the crossing look like a valley.", "The sums count the calculated bands' states within 1.2 eV of the band edges, with BoltzTraP2's limit on the Fermi function's argument (fd._FD_XMAX) set to 60. For the second set, our script finds the mean squared velocity at each energy in bins of 0.005 meV, on up to eight randomly shifted k-meshes.", "BoltzTraP2 interpolated the bands from 596 k-points that symmetry leaves distinct, and misses further points near the edges by about 1 meV. The crystal's lattice planes lie up to 10.6 Å apart, so each k-point near a band edge was put on a line of 12 across the zone, at right angles to those planes. As a check, the sums were repeated with lines of half as many, and with a Fourier series that is smoother from one line to the next, and on a coarser mesh of the interpolated bands, each time with other random shifts. That changes the given tables of Seebeck coefficients and conductivities by 4% or less, with a coefficient's size taken as at least 86 μV/K and at most 500.", "The undoped crystal's own electrons and holes change the coefficient by 10 μV/K or more up to 10¹⁹ per cm³ at 600 K and up to 10¹⁹ at 900 K, and the second set's often at heavier doping and lower temperature too. Those values hang on the gap, and on giving electrons and holes the same relaxation time.", "The undoped values hang on the gap, and the coefficient above all on the assumption that electrons and holes have the same relaxation time. At 300, 600 and 900 K the two sets disagree even in its sign, so the bands alone don't settle it. At 300 K they hold only for a perfect crystal, since a real one's defects can outnumber so few carriers.", "The highest power factor is sought among the dopings of 10¹⁷ to 10²¹ per cm³ that give the coefficient the carriers' own sign, and leave the Fermi level within 0.5 eV of the gap. At 300, 600 and 900 K it is still rising at one of those limits. At 300 and 600 K its coefficient is under 100 μV/K in size, so the carriers' own conduction of heat would leave a poor thermoelectric."]}, "run_times": {"this_property": ["r²SCAN single point, 2 runs (5 atoms): 3 s (81 k-points) and 4 s (243 k-points) on 4 vCPUs (AMD EPYC).", "r²SCAN single point with band energies, 4 runs (5 atoms, 144 k-points): from 7 s (bands at 26 k-points) to 12 s (bands at 122 k-points) on 4 vCPUs (AMD EPYC), summing to 36 s.", "r²SCAN+SOC single point with band energies, 4 runs (5 atoms, 144 k-points): from 6 s (bands at 29 k-points) to 17 s (bands at 111 k-points) on 16 vCPUs (AMD EPYC), summing to 43 s.", "r²SCAN+SOC single point with band energies, 2 runs (5 atoms, 144 k-points): 8 s (bands at 7 k-points) and 15 s (bands at 15 k-points) on 4 vCPUs (AMD EPYC).", "Gaussian-process model of a hybrid's correction to the bands, 4 runs: 1 s each on 4 vCPUs (Intel Xeon), summing to 4 s.", "HSE06+SOC single point with band energies, 3 runs (5 atoms, 36 k-points, light settings): from 48 s (bands at 16 k-points) to 79 s (bands at 20 k-points) on 16 vCPUs (AMD EPYC), summing to 3.1 min.", "r²SCAN+SOC single point with band energies, 3 runs (5 atoms, 144 k-points): from 17 s (bands at 129 k-points) to 29 s (bands at 130 k-points) on 16 vCPUs (Intel Xeon), summing to 65 s.", "BoltzTraP2, band interpolation and Boltzmann transport, 4 runs (5 atoms, 5 bands): from 15 s to 39 s (both of those: 596 irreducible k-points) on 4 vCPUs (AMD EPYC), summing to 1.7 min.", "BoltzTraP2, band interpolation and search for valleys (5 atoms, 5 bands, 214 irreducible k-points): 7 s on 4 vCPUs (AMD EPYC).", "Together these used 91 vCPU-minutes."]}}